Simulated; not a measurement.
{"material": "amorphous SiO₂/largely crystalline HfO₂ with an oxide layer of Sc, at 3.6×10¹⁴ cations/cm²", "family": "thinner and thicker dipole layers between amorphous silica and largely crystalline hafnia", "design": {"dopant": "Sc", "codopant": null, "share": 50, "cations": 4}, "added_cations_1e14_per_cm2": {"Sc": 3.63}, "method": "Learned potentials made this structure. NEP89 quenched the two films, and PET-MAD relaxed them, and then, with every mass set to 25 u, melted the middle of the stack at 5000 K, held it at 3200 K for 4.5 ps, cooled it to 1400 K in 9 ps and then to 100 K, and relaxed it. r²SCAN at 500 eV (PAW, Γ point, dipole correction) then relaxed it for up to 12 steps, towards 0.12 eV/Å. Atoms tagged 0 stayed where the potentials put them, and those tagged 2 moved as one body. The undoped stacks' and crystalline oxides' values were calculated beforehand in the DFT code, with the same PAW files. A threshold shift is the vacuum step of a blank, which is the same stack with a layer of HfO₂, less this stack's. The blank's layer has as many cations as this one. What HSE06 adds to the blank is taken from a blank with eight. No cell was tested for whether bonds still join the silica to the hafnia.", "check_against_measurements": "At this dose the method failed its check. With La, Al and Y, mean shifts from the blank were 0.165 V off, where predicting no shift gives 0.166, though the three came out in the measured order. From the stack with no layer, which wasn't the check's zero, they were 0.05 V off. The measured values were interpolated or scaled from other doses, and the other elements and quantities are unchecked at this one. Measured with Sc alone, in other stacks: −0.05 V for a whole film of its oxide, with fixed charge taken out (Adachi et al., ECS Transactions 11(4), 157, 2007).", "limits": "There is no silicon channel, gate metal or fixed charge, and the layer was put at the interface by hand. The potentials have no explicit long-range electrostatics. PET-MAD's energies favour large dipoles more than r²SCAN's do, so it probably exaggerates differences between layers. The slab's free faces can set its gap. The melt's height is fixed by an assumed volume for each oxide, which the added thickness mostly repeats.", "note": "This is one small glass. Its step scatters from glass to glass by 0.6 to 1.2 V, depending on the layer, so only the mean of many is a prediction. A state's shares are as the DFT code divides it among the atoms, and another division would give other shares.", "zero_of_the_shifts": "The blank only adds HfO₂ to HfO₂, which should shift nothing, yet its vacuum step lies 0.21 ± 0.05 V from that of the stack with no layer, for an unknown cause. So the zero of these shifts is unsure by about that much, and those from the blank were mostly more negative than the measured ones. This layer's mean shift is negative from the blank and positive from the stack with no layer, so the calculation doesn't show which way it moves a threshold.", "threshold_shift_of_all_cells_V": {"mean": -0.007, "standard_error": 0.067, "cells": 128, "mean_from_the_stack_with_no_layer": 0.206}, "r2SCAN": {"vacuum_step_hafnia_less_silica_eV": -1.795, "slab_gap_eV": 4.231, "highest_filled_state_shares": {"O": 0.95, "Si": 0.02, "Hf": 0.03, "Sc": 0.0}, "lowest_empty_state_shares": {"O": 0.24, "Si": 0.01, "Hf": 0.08, "Sc": 0.66}, "threshold_shift_V": 0.735, "largest_force_left_eV_per_angstrom": 0.258, "dopants": {"Sc": {"effective_coordination_number": 5.15, "oxygen_bond_angstrom": 2.132, "share_of_its_oxygens_on_Si": 0.35, "share_of_its_oxygens_on_Hf": 0.71}}, "Si_O_Si_bridges": 43, "oxygens_on_one_Si": 10, "O_O_bonds": 0}, "structure_from_the_learned_potentials": {"cell_angstrom": [10.5, 10.5, 27.0], "elements": "O O Si O O O O Si Si O O Si O O O Si O O Si Si Si O O Si O O O Si O O Si Si O O O O O Si Si O O O Si Si O O Si O O Si O O O O O O O O O Si O Si Si O O O O Si Si O O Si Hf O O O Hf Hf O O O Hf O Hf O Hf Hf O O Hf Hf O O O O Hf O O O O Hf Hf O Hf Hf O O O O O O O O O Hf Hf Hf Hf O O O O O Hf O O Hf O O O O Hf O O O Hf Hf O O O Hf O O O Sc O O O O O Sc O Sc Sc", "tags": "1000101110101100011011011111001100111011010100010001010111100101000010001122121211112122222221222112121221121122111212221221111111121222112212211111111111", "positions_angstrom": [[9.794, 2.188, 11.008], [0.514, 7.755, 7.857], [7.578, 5.099, 5.896], [5.448, 2.96, 7.25], [10.245, 10.184, 10.754], [6.96, 9.418, 5.679], [0.785, 5.6, 14.433], [9.903, 5.066, 13.757], [2.595, 0.586, 9.264], [1.35, 4.02, 5.311], [8.429, 0.099, 15.794], [0.034, 3.964, 6.296], [1.24, 1.457, 9.37], [4.437, 9.575, 12.666], [3.249, 5.728, 5.542], [6.077, 6.374, 8.15], [7.47, 6.648, 5.322], [10.022, 5.962, 9.691], [10.264, 1.064, 9.906], [3.808, 7.034, 6.306], [5.3, 3.004, 10.994], [6.166, 1.722, 10.413], [5.039, 7.69, 5.477], [9.81, 2.158, 12.655], [1.252, 6.837, 11.492], [7.74, 10.093, 10.279], [4.502, 2.679, 12.373], [5.446, 5.82, 11.195], [6.71, 7.757, 7.583], [0.316, 5.029, 7.487], [6.423, 0.282, 9.65], [4.031, 9.512, 11.108], [4.504, 6.445, 7.68], [2.979, 3.756, 7.383], [10.26, 3.518, 13.381], [2.974, 0.206, 10.787], [9.554, 5.742, 12.339], [4.164, 3.02, 8.207], [10.158, 6.624, 11.166], [0.411, 1.028, 13.141], [4.05, 3.232, 5.059], [2.072, 6.21, 9.144], [5.555, 2.891, 5.644], [1.411, 0.639, 14.328], [9.461, 0.794, 8.49], [3.743, 1.508, 8.615], [9.966, 0.881, 6.96], [5.239, 9.759, 10.048], [0.534, 10.145, 6.648], [2.902, 4.169, 5.791], [2.411, 9.718, 8.387], [6.059, 6.353, 9.765], [6.595, 4.036, 5.131], [5.732, 6.714, 12.513], [0.008, 2.388, 6.684], [8.345, 1.812, 13.241], [9.198, 7.894, 11.01], [3.789, 5.702, 11.129], [3.343, 8.133, 10.655], [0.559, 6.25, 8.498], [9.084, 4.483, 5.73], [8.873, 9.434, 11.212], [1.488, 8.949, 7.301], [4.498, 3.603, 9.671], [8.576, 0.774, 6.15], [6.12, 1.372, 5.468], [6.996, 5.216, 7.431], [7.029, 0.372, 6.404], [2.624, 6.697, 10.6], [2.605, 8.134, 6.416], [6.599, 0.377, 8.029], [6.583, 7.89, 5.958], [1.928, 2.181, 16.705], [3.124, 8.896, 18.278], [6.628, 5.478, 21.933], [1.709, 0.23, 20.127], [4.571, 3.945, 17.812], [2.82, 8.976, 20.409], [8.379, 3.493, 16.381], [9.486, 3.728, 19.929], [5.543, 2.202, 18.003], [2.119, 5.524, 15.849], [5.833, 1.523, 14.678], [9.696, 3.543, 17.849], [4.185, 1.98, 21.897], [7.484, 0.225, 14.012], [0.233, 0.226, 21.514], [4.239, 0.23, 19.933], [9.434, 1.979, 21.888], [2.823, 1.979, 20.418], [8.07, 5.477, 20.405], [9.432, 5.482, 21.884], [6.629, 8.972, 21.934], [3.078, 1.932, 18.301], [1.376, 1.978, 21.941], [5.484, 0.224, 21.518], [4.236, 3.726, 19.934], [5.983, 6.939, 15.914], [2.662, 1.756, 14.516], [6.955, 3.725, 20.126], [4.461, 7.106, 17.773], [5.483, 7.224, 21.511], [0.954, 6.902, 16.863], [5.484, 3.725, 21.519], [8.071, 1.976, 20.411], [8.764, 5.47, 18.078], [3.128, 5.489, 18.169], [1.706, 3.727, 20.128], [5.795, 5.524, 18.025], [5.631, 8.706, 17.999], [9.483, 7.226, 19.922], [6.956, 0.226, 20.124], [8.462, 7.382, 16.36], [6.139, 4.35, 11.41], [6.857, 2.122, 16.502], [0.231, 3.727, 21.517], [6.981, 8.814, 16.516], [2.82, 5.479, 20.411], [1.375, 5.48, 21.935], [9.487, 0.231, 19.926], [3.77, 5.343, 14.361], [4.234, 7.225, 19.927], [6.628, 1.974, 21.938], [4.615, 0.161, 17.947], [0.371, 9.232, 17.643], [0.35, 1.841, 18.045], [9.606, 0.27, 17.615], [8.302, 1.878, 18.23], [3.477, 0.088, 16.348], [3.297, 3.664, 16.197], [3.357, 7.358, 15.999], [0.231, 7.227, 21.509], [8.384, 9.102, 18.23], [1.702, 7.228, 20.117], [4.186, 8.975, 21.884], [8.07, 8.976, 20.403], [7.476, 5.45, 16.283], [0.668, 0.77, 15.811], [6.954, 7.226, 20.116], [1.377, 8.974, 21.934], [9.811, 7.441, 17.811], [9.435, 8.978, 21.879], [4.184, 5.48, 21.889], [0.853, 3.972, 16.748], [4.839, 7.064, 14.193], [6.344, 0.214, 16.99], [2.139, 9.691, 14.381], [5.887, 3.916, 15.974], [8.405, 9.591, 12.751], [6.035, 9.316, 14.733], [4.237, 0.054, 14.379], [8.586, 5.329, 14.663], [2.056, 8.916, 16.505], [4.365, 3.376, 14.254]]}, "structure_after_r2SCAN": {"cell_angstrom": [10.5, 10.5, 27.0], "elements": "O O Si O O O O Si Si O O Si O O O Si O O Si Si Si O O Si O O O Si O O Si Si O O O O O Si Si O O O Si Si O O Si O O Si O O O O O O O O O Si O Si Si O O O O Si Si O O Si Hf O O O Hf Hf O O O Hf O Hf O Hf Hf O O Hf Hf O O O O Hf O O O O Hf Hf O Hf Hf O O O O O O O O O Hf Hf Hf Hf O O O O O Hf O O Hf O O O O Hf O O O Hf Hf O O O Hf O O O Sc O O O O O Sc O Sc Sc", "tags": "1000101110101100011011011111001100111011010100010001010111100101000010001122121211112122222221222112121221121122111212221221111111121222112212211111111111", "positions_angstrom": [[9.78, 2.28, 10.841], [0.514, 7.755, 7.857], [7.578, 5.099, 5.896], [5.448, 2.96, 7.25], [10.316, 10.2, 10.665], [6.96, 9.418, 5.679], [0.948, 5.645, 14.06], [10.009, 5.103, 13.549], [2.597, 0.586, 9.248], [1.35, 4.02, 5.311], [8.508, 0.357, 15.474], [0.034, 3.964, 6.296], [1.272, 1.489, 9.334], [4.373, 9.485, 12.635], [3.249, 5.728, 5.542], [6.077, 6.374, 8.15], [7.47, 6.648, 5.322], [9.959, 5.981, 9.606], [10.293, 1.1, 9.85], [3.808, 7.034, 6.306], [5.194, 2.888, 11.02], [6.177, 1.737, 10.392], [5.039, 7.69, 5.477], [9.662, 2.268, 12.473], [1.192, 6.965, 11.376], [7.781, 10.159, 10.26], [4.421, 2.329, 12.345], [5.354, 5.828, 11.194], [6.71, 7.757, 7.583], [0.316, 5.029, 7.487], [6.447, 0.295, 9.636], [4.031, 9.474, 11.049], [4.504, 6.445, 7.68], [2.979, 3.756, 7.383], [10.236, 3.514, 13.298], [2.981, 0.187, 10.772], [9.564, 5.649, 12.11], [4.164, 3.02, 8.207], [10.116, 6.667, 11.051], [0.069, 1.005, 12.981], [4.05, 3.232, 5.059], [2.068, 6.166, 9.122], [5.555, 2.891, 5.644], [1.162, 0.643, 14.079], [9.461, 0.794, 8.49], [3.743, 1.508, 8.615], [9.966, 0.881, 6.96], [5.28, 9.762, 10.065], [0.534, 10.145, 6.648], [2.902, 4.169, 5.791], [2.411, 9.718, 8.387], [6.049, 6.15, 9.753], [6.595, 4.036, 5.131], [5.8, 6.874, 12.32], [0.008, 2.388, 6.684], [8.127, 2.035, 12.887], [9.147, 7.921, 10.907], [3.708, 5.723, 11.142], [3.375, 8.116, 10.519], [0.559, 6.25, 8.498], [9.084, 4.483, 5.73], [8.941, 9.472, 11.135], [1.488, 8.949, 7.301], [4.493, 3.588, 9.699], [8.576, 0.774, 6.15], [6.12, 1.372, 5.468], [6.996, 5.216, 7.431], [7.029, 0.372, 6.404], [2.581, 6.722, 10.555], [2.605, 8.134, 6.416], [6.599, 0.377, 8.029], [6.583, 7.89, 5.958], [2.086, 2.277, 16.264], [3.319, 9.119, 17.85], [6.854, 5.642, 21.52], [1.936, 0.394, 19.714], [4.723, 4.064, 17.381], [3.046, 9.141, 19.996], [8.538, 3.67, 16.068], [9.712, 3.892, 19.515], [5.77, 2.398, 17.643], [2.326, 5.662, 15.446], [5.887, 1.691, 14.427], [9.926, 3.705, 17.454], [4.412, 2.144, 21.484], [7.508, 0.355, 13.757], [0.46, 0.39, 21.101], [4.466, 0.394, 19.52], [9.661, 2.143, 21.475], [3.049, 2.143, 20.004], [8.296, 5.641, 19.992], [9.659, 5.646, 21.471], [6.856, 9.137, 21.52], [3.296, 2.128, 17.871], [1.603, 2.142, 21.528], [5.711, 0.388, 21.105], [4.463, 3.891, 19.52], [6.12, 7.154, 15.687], [2.35, 1.796, 14.103], [7.182, 3.889, 19.713], [4.682, 7.267, 17.354], [5.71, 7.389, 21.098], [1.128, 7.066, 16.415], [5.71, 3.89, 21.106], [8.298, 2.141, 19.997], [8.972, 5.64, 17.728], [3.311, 5.639, 17.689], [1.933, 3.892, 19.714], [5.969, 5.631, 17.674], [5.8, 8.877, 17.693], [9.71, 7.39, 19.508], [7.182, 0.39, 19.71], [8.623, 7.556, 16.012], [5.794, 4.295, 11.744], [7.053, 2.252, 16.164], [0.458, 3.891, 21.103], [7.151, 8.992, 16.231], [3.046, 5.643, 19.998], [1.602, 5.644, 21.522], [9.714, 0.395, 19.513], [3.967, 5.628, 14.087], [4.46, 7.389, 19.514], [6.855, 2.138, 21.524], [4.686, 0.325, 17.503], [0.562, 9.36, 17.322], [0.586, 2.034, 17.73], [9.832, 0.45, 17.264], [8.519, 2.018, 17.843], [3.54, 0.392, 15.86], [3.522, 3.705, 15.678], [3.542, 7.586, 15.62], [0.458, 7.391, 21.095], [8.58, 9.278, 17.848], [1.929, 7.392, 19.703], [4.413, 9.139, 21.47], [8.296, 9.14, 19.99], [7.63, 5.641, 16.03], [0.59, 0.899, 15.601], [7.18, 7.391, 19.703], [1.604, 9.138, 21.52], [10.009, 7.607, 17.411], [9.662, 9.142, 21.465], [4.411, 5.644, 21.475], [1.078, 4.114, 16.352], [5.009, 7.623, 13.927], [6.427, 0.366, 16.63], [1.875, 9.71, 14.11], [6.099, 4.118, 15.578], [8.538, 9.643, 12.671], [6.235, 9.384, 14.408], [4.103, 0.694, 13.823], [8.734, 5.512, 14.432], [2.165, 9.03, 16.084], [4.839, 3.873, 13.928]]}, "run_times": ["melt and quench of 2 cells with the learned potential PET-MAD, 64 runs (154 atoms): 1,883 to 4,346 s each on 4 vCPUs (AMD EPYC, Intel Xeon).", "r²SCAN relaxation, 128 runs (154 atoms): 101 to 874 s each on 16 vCPUs (AMD EPYC, Intel Xeon).", "HSE06 single point, 4 runs (154 atoms): 328 to 434 s each on 16 vCPUs (AMD EPYC)."]}